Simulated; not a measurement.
{"formula": "Mg2MnGa3", "space_group": "Cmcm", "property": "altermagnetism and spin splitting", "method": {"name": "r²SCAN", "program": "dft", "known_error": "Its classing of a given order agreed with a second analysis for all 137 antiferromagnets in our tests, so it is as sure as the calculated order and structure."}, "notes": ["In the calculated order, spins are opposed in all of the Mn–Mn pairs at 5.09 Å and in none at 5.15 Å. The real crystal's pattern can be another.", "The remaining notes are on the crystal's structure and ground state.", "r²SCAN can give a metal moments that are too large, or that the real one lacks, and can choose the wrong order."], "values": {"is_altermagnet": false, "largest_spin_moment_within_a_sphere_μB": 3.18}, "structure": {"cell": {"a": 5.459, "b": 8.745, "c": 8.52}, "sites": [["Mg", "8f", 0, 0.3271, 0.0654], ["Mn", "4c", 0, 0.8411, 0.25], ["Ga", "4a", 0, 0, 0], ["Ga", "8g", 0.2344, 0.5895, 0.25]], "relaxed_in": "r²SCAN", "starting_structure": "a calculated one from the Materials Project"}, "ground_state": {"method": "r²SCAN", "program": "dft", "energy_above_hull_meV_per_atom": 0, "magnetic_order": "antiferromagnetic"}, "notes_on_the_results": {"notes": ["It isn't an altermagnet, since an inversion takes one spin's atoms to the other's, which makes the two spins' bands the same at every k-point. None of the orders that were searched is one."]}}